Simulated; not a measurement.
{"formula": "Tl2AcScTe4", "space_group": "P2/m", "property": "Bader charges", "method": {"name": "r²SCAN+rVV10, with Bader's analysis of the density", "program": "our DFT code", "known_error": "In our tests on over 100 crystals, our DFT code's and VASP's mean charges of an element differed by 0.01 e in the median, and by about 0.3 e at most, in perchlorates, where our DFT code's match a calculation with all the electrons."}, "notes": ["Sites are numbered by element in the order of the structure's list, and are given only where an element's atoms differ by 0.05 e or more.", "A Bader charge is not an oxidation state: in a salt it's usually smaller, and in an alloy it also counts how the atoms share the space.", "Our own script averages the atoms' charges, and gives any maximum of the density on a bond between two like atoms of a non-metal or metalloid to those atoms.", "The values leave out spin–orbit coupling.", "The remaining notes are on the crystal's structure and ground state.", "Without spin–orbit coupling, a narrow gap in r²SCAN+rVV10 of a compound of Sb, Te, Hg or Tl can be too wide as well as too narrow.", "With spin–orbit coupling a gap in r²SCAN+rVV10 is usually too narrow, so it needn't be nearer the real one than the gap without."], "values": {"mean_charges_e": {"Tl": 0.49, "Sc": 1.71, "Ac": 1.86, "Te": -1.14}, "charges_of_unlike_sites_e": {"Tl1": 0.46, "Tl2": 0.51}, "mean_basin_volumes_Å3": {"Tl": 32.8, "Sc": 12.8, "Ac": 26.9, "Te": 44.7}}, "structure": {"cell": {"a": 7.86, "b": 4.499, "c": 8.428, "beta": 107.6}, "sites": [["Tl", "1a", 0, 0, 0], ["Tl", "1e", 0.5, 0.5, 0], ["Sc", "1f", 0, 0.5, 0.5], ["Ac", "1g", 0.5, 0, 0.5], ["Te", "2m", 0.211, 0, 0.7104], ["Te", "2n", 0.2304, 0.5, 0.2756]], "relaxed_in": "r²SCAN+rVV10", "starting_structure": "a calculated one from the Alexandria database"}, "ground_state": {"method": "r²SCAN+rVV10", "program": "our DFT code", "energy_above_hull_meV_per_atom": 57, "magnetic_order": "none"}, "run_times": {"this_property": ["Our DFT code, r²SCAN+rVV10 single point with Bader charges (8 atoms, 140 k-points): 43 s on 4 vCPUs (Intel Xeon)."]}}